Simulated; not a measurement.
{"material": "amorphous SiO₂/largely crystalline HfO₂ with an oxide layer of 75% Ti and 25% Ho", "family": "dipole layers between amorphous silica and largely crystalline hafnia", "design": {"dopant": "Ho", "codopant": "Ti", "share": 75}, "added_cations_1e14_per_cm2": {"Ho": 1.81, "Ti": 5.44}, "method": "Learned potentials made this structure. NEP89 quenched the two films, and PET-MAD relaxed them, and then, with every mass set to 25 u, melted the middle of the stack at 5000 K, held it at 3200 K for 4.5 ps, cooled it to 1400 K in 9 ps and then to 100 K, and relaxed it. r²SCAN in our DFT code at 500 eV (PAW, Γ point, dipole correction) then relaxed it for up to 12 steps, towards 0.12 eV/Å. Atoms tagged 0 stayed where the potentials put them, and those tagged 2 moved as one body. The undoped stacks' and crystalline oxides' values were calculated beforehand in our DFT code, with the same PAW files. A threshold shift is the vacuum step of a blank, which is the same stack with a layer of HfO₂, less this stack's. The learned potential is poor for open 4f shells, so it melted Y in place of Ho, and only the DFT relaxation tells the two apart. There Ho is trivalent, with its 4f electrons held in the core, so their levels are left out of the gap.", "check_against_measurements": "This method missed its check: for six elements, differences between mean shifts were 0.32 V off, where 0.25 was allowed and predicting no change gives 0.44. That supports a large change's direction, and not its size. The other quantities are unchecked. No measured shift was compared for Ho. Measured with Ti alone, in other stacks: about +0.25 V for 1 nm of its oxide (Maeng et al., Applied Physics Letters 96, 082905, 2010).", "limits": "There is no silicon channel, gate metal or fixed charge, and the layer was put at the interface by hand. The potentials have no explicit long-range electrostatics. PET-MAD's energies favour large dipoles more than r²SCAN's do, so it probably exaggerates differences between layers. The slab's free faces can set its gap. The melt's height is fixed by an assumed volume for each oxide, which the added thickness mostly repeats.", "note": "This is one small glass. Its step scatters from glass to glass by 0.6 to 1.2 V, depending on the layer, so only the mean of many is a prediction. A state's shares are as our DFT code divides it among the atoms, and another division would give other shares.", "caution": "Some of these results are doubtful; see the notes after them.", "zero_of_the_shifts": "The blank only adds HfO₂ to HfO₂, which should shift nothing, yet its vacuum step lies 0.26 ± 0.05 V from that of the stack with no layer, for an unknown cause. So the zero of these shifts is unsure by about that much, and those from the blank were mostly more negative than the measured ones. This layer's mean shift is negative from the blank and positive from the stack with no layer, so the calculation doesn't show which way it moves a threshold.", "threshold_shift_of_all_cells_V": {"mean": -0.212, "standard_error": 0.063, "cells": 127, "mean_from_the_stack_with_no_layer": 0.057}, "r2SCAN": {"vacuum_step_hafnia_less_silica_eV": -1.744, "slab_gap_eV": 3.18, "highest_filled_state_shares": {"Si": 0.04, "O": 0.95, "Hf": 0.0, "Ti": 0.01, "Ho": 0.0}, "lowest_empty_state_shares": {"Si": 0.01, "O": 0.18, "Hf": 0.02, "Ti": 0.8, "Ho": 0.0}, "threshold_shift_V": 1.123, "largest_force_left_eV_per_angstrom": 0.081, "dopants": {"Ho": {"effective_coordination_number": 4.89, "oxygen_bond_angstrom": 2.22, "share_of_its_oxygens_on_Si": 0.6, "share_of_its_oxygens_on_Hf": 0.4}, "Ti": {"effective_coordination_number": 4.13, "oxygen_bond_angstrom": 1.845, "share_of_its_oxygens_on_Si": 0.62, "share_of_its_oxygens_on_Hf": 0.21}}, "Si_O_Si_bridges": 40, "oxygens_on_one_Si": 17, "O_O_bonds": 0}, "structure_from_the_learned_potentials": {"cell_angstrom": [10.5, 10.5, 29.0], "elements": "Si O O Si Si O O O O Si O O O Si O Si O Si O O O O Si O Si Si Si Si O O Si O O O Si Si Si Si O O O O Si O O O Si O O O O O O O O Si O O O O O O O O O Si O Si O Si O Si O O O Hf O O Hf O Hf Hf Hf O O Hf Hf O Hf O O O Hf O Hf O O O O O Hf Hf O O Hf O Hf O O O O O O Hf Hf O O Hf O O O O O Hf O Hf O O O Hf O Hf O O O Hf Hf O O Hf O O O O O O O Ti O Ho Ti O O O O O O O O Ho O Ti O Ti O Ti Ti", "tags": "01111010111010101101110001110011001101001000010100111111110111100010000121221121212121122221121111212221221111211112212212112222221221121211212111111111111111111111111", "positions_angstrom": [[6.169, 8.598, 8.431], [1.088, 9.781, 12.704], [10.274, 3.02, 9.868], [8.578, 9.629, 9.863], [8.264, 4.704, 13.664], [3.147, 6.063, 6.672], [3.889, 3.701, 18.572], [7.966, 6.501, 5.928], [5.267, 8.023, 9.667], [8.003, 8.152, 12.037], [7.421, 3.536, 14.417], [3.481, 0.656, 8.092], [9.716, 4.067, 13.16], [1.668, 5.991, 7.362], [4.845, 7.39, 12.128], [1.436, 3.488, 6.063], [1.352, 8.43, 15.214], [2.656, 2.324, 12.901], [7.749, 8.847, 8.622], [7.634, 10.14, 14.656], [5.042, 1.075, 10.117], [1.47, 7.612, 11.464], [9.06, 3.06, 6.408], [9.16, 4.525, 7.053], [2.323, 1.757, 8.279], [1.304, 3.143, 10.465], [6.919, 4.619, 10.873], [1.639, 6.336, 10.425], [2.502, 4.258, 5.05], [5.231, 5.897, 5.272], [8.99, 6.185, 9.776], [10.441, 6.08, 10.397], [0.892, 1.212, 8.801], [1.892, 6.64, 8.842], [4.746, 6.8, 10.626], [8.867, 0.232, 15.568], [6.396, 6.218, 6.416], [0.31, 8.7, 11.755], [6.425, 4.864, 7.353], [9.197, 1.808, 7.442], [3.288, 6.176, 10.621], [5.918, 7.503, 7.272], [6.14, 3.351, 6.776], [2.119, 2.193, 6.727], [5.834, 2.175, 7.846], [2.544, 2.926, 9.406], [3.899, 4.96, 5.699], [4.061, 2.55, 12.135], [10.445, 3.09, 5.468], [4.702, 3.563, 6.027], [9.519, 8.214, 12.668], [6.43, 3.084, 10.922], [1.538, 4.632, 11.171], [1.5, 2.148, 11.747], [5.701, 5.527, 10.382], [5.402, 1.961, 11.413], [8.147, 4.79, 9.824], [8.812, 0.712, 9.611], [7.493, 2.953, 5.894], [6.075, 1.03, 12.547], [8.072, 7.119, 10.77], [10.093, 9.114, 10.308], [2.701, 1.164, 14.048], [9.209, 6.753, 8.26], [0.376, 6.528, 6.441], [5.028, 0.92, 8.51], [7.676, 9.533, 11.222], [9.854, 1.72, 8.924], [5.696, 10.062, 8.01], [9.309, 6.097, 6.811], [1.32, 4.409, 7.423], [1.859, 6.898, 15.154], [7.42, 10.077, 22.132], [6.896, 8.386, 18.067], [2.166, 2.341, 23.898], [5.67, 3.713, 22.423], [0.071, 5.909, 18.736], [0.32, 0.71, 18.224], [3.922, 6.296, 23.526], [2.243, 8.695, 20.285], [2.17, 3.711, 22.425], [5.6, 9.989, 18.584], [9.169, 8.963, 22.425], [7.435, 0.372, 18.447], [5.673, 5.151, 23.949], [7.441, 1.876, 19.888], [0.626, 7.463, 19.839], [7.419, 7.551, 21.941], [0.422, 6.298, 23.526], [0.417, 7.55, 21.941], [9.17, 7.592, 23.899], [5.619, 8.774, 20.266], [2.149, 10.085, 18.259], [5.672, 10.401, 23.948], [2.107, 4.766, 18.383], [5.81, 6.845, 15.275], [0.591, 8.721, 18.306], [9.232, 0.849, 20.144], [2.167, 7.591, 23.901], [2.244, 0.172, 16.299], [2.169, 8.962, 22.427], [7.422, 6.298, 23.525], [3.915, 7.55, 21.942], [9.039, 9.456, 16.579], [0.42, 1.048, 23.523], [0.42, 10.075, 22.135], [0.473, 2.062, 19.808], [5.602, 6.226, 20.136], [2.258, 0.915, 19.814], [7.703, 5.759, 18.808], [0.416, 2.299, 21.939], [5.99, 4.301, 16.71], [0.579, 3.416, 18.25], [9.239, 4.451, 18.455], [7.23, 7.43, 19.777], [9.17, 10.401, 23.949], [3.914, 2.299, 21.94], [5.78, 4.692, 18.727], [0.422, 4.827, 22.136], [2.171, 10.4, 23.949], [2.104, 3.444, 20.295], [5.667, 2.342, 23.894], [2.296, 6.18, 19.812], [3.945, 7.372, 19.695], [2.173, 5.15, 23.95], [3.92, 1.048, 23.524], [9.167, 2.342, 23.895], [3.92, 4.826, 22.135], [5.668, 7.592, 23.897], [9.17, 3.713, 22.423], [2.223, 3.704, 13.675], [7.421, 1.049, 23.522], [3.919, 10.075, 22.135], [4.808, 9.474, 14.308], [4.102, 0.96, 17.912], [5.67, 8.963, 22.424], [3.905, 2.156, 19.825], [7.416, 2.302, 21.938], [5.569, 0.909, 20.048], [9.302, 9.952, 18.56], [9.171, 5.151, 23.949], [9.14, 8.43, 20.088], [7.421, 4.828, 22.133], [3.863, 8.848, 18.255], [5.731, 3.406, 20.32], [9.23, 3.416, 20.258], [5.332, 1.505, 15.399], [5.019, 7.718, 13.851], [3.122, 3.216, 16.202], [7.804, 7.721, 15.379], [1.377, 10.161, 14.492], [7.008, 7.984, 13.289], [4.257, 6.056, 18.015], [8.382, 1.591, 16.228], [0.913, 6.135, 14.064], [8.556, 6.01, 14.531], [7.38, 5.057, 12.356], [2.016, 5.952, 16.506], [10.271, 0.392, 14.778], [4.255, 5.311, 15.929], [8.917, 4.292, 16.53], [7.526, 3.249, 16.217], [3.374, 6.868, 14.508], [3.565, 1.566, 16.06], [7.436, 3.162, 18.361], [0.864, 4.709, 13.038], [5.978, 0.341, 14.181]]}, "structure_after_r2SCAN": {"cell_angstrom": [10.5, 10.5, 29.0], "elements": "Si O O Si Si O O O O Si O O O Si O Si O Si O O O O Si O Si Si Si Si O O Si O O O Si Si Si Si O O O O Si O O O Si O O O O O O O O Si O O O O O O O O O Si O Si O Si O Si O O O Hf O O Hf O Hf Hf Hf O O Hf Hf O Hf O O O Hf O Hf O O O O O Hf Hf O O Hf O Hf O O O O O O Hf Hf O O Hf O O O O O Hf O Hf O O O Hf O Hf O O O Hf Hf O O Hf O O O O O O O Ti O Ho Ti O O O O O O O O Ho O Ti O Ti O Ti Ti", "tags": "01111010111010101101110001110011001101001000010100111111110111100010000121221121212121122221121111212221221111211112212212112222221221121211212111111111111111111111111", "positions_angstrom": [[6.169, 8.598, 8.431], [1.232, 9.715, 12.687], [10.293, 2.992, 9.912], [8.614, 9.601, 9.859], [8.414, 4.626, 13.63], [3.147, 6.063, 6.672], [4.232, 3.582, 18.553], [7.966, 6.501, 5.928], [5.293, 8.014, 9.672], [8.102, 8.113, 12.035], [7.655, 3.403, 14.382], [3.481, 0.656, 8.092], [9.869, 4.036, 13.094], [1.668, 5.991, 7.362], [4.894, 7.413, 12.127], [1.436, 3.488, 6.063], [1.685, 8.362, 15.218], [2.77, 2.281, 12.893], [7.749, 8.847, 8.622], [7.903, 10.044, 14.59], [5.058, 1.056, 10.117], [1.484, 7.52, 11.486], [9.06, 3.06, 6.408], [9.16, 4.525, 7.053], [2.323, 1.757, 8.279], [1.335, 3.11, 10.488], [6.981, 4.593, 10.875], [1.682, 6.28, 10.417], [2.502, 4.258, 5.05], [5.231, 5.897, 5.272], [9.042, 6.141, 9.762], [10.495, 5.983, 10.356], [0.892, 1.212, 8.801], [1.892, 6.64, 8.842], [4.791, 6.794, 10.637], [9.123, 0.123, 15.531], [6.396, 6.218, 6.416], [0.386, 8.669, 11.756], [6.425, 4.864, 7.353], [9.197, 1.808, 7.442], [3.339, 6.163, 10.595], [5.918, 7.503, 7.272], [6.14, 3.351, 6.776], [2.119, 2.193, 6.727], [5.834, 2.175, 7.846], [2.556, 2.923, 9.402], [3.899, 4.96, 5.699], [4.176, 2.552, 12.147], [10.445, 3.09, 5.468], [4.702, 3.563, 6.027], [9.606, 8.2, 12.687], [6.493, 3.059, 10.886], [1.616, 4.597, 11.194], [1.599, 2.101, 11.753], [5.768, 5.53, 10.438], [5.482, 1.932, 11.396], [8.182, 4.759, 9.799], [8.837, 0.684, 9.611], [7.493, 2.953, 5.894], [6.199, 0.986, 12.491], [8.159, 7.074, 10.785], [10.14, 9.092, 10.322], [2.894, 1.092, 14.002], [9.209, 6.753, 8.26], [0.376, 6.528, 6.441], [5.028, 0.92, 8.51], [7.738, 9.486, 11.235], [9.854, 1.72, 8.924], [5.696, 10.062, 8.01], [9.309, 6.097, 6.811], [1.32, 4.409, 7.423], [2.114, 6.8, 15.177], [7.772, 9.908, 22.093], [7.205, 8.227, 18.009], [2.518, 2.172, 23.858], [6.022, 3.543, 22.383], [0.411, 5.743, 18.742], [0.65, 0.57, 18.173], [4.274, 6.127, 23.486], [2.581, 8.546, 20.252], [2.522, 3.542, 22.386], [5.931, 9.862, 18.554], [9.521, 8.794, 22.386], [7.773, 0.218, 18.438], [6.025, 4.982, 23.909], [7.781, 1.734, 19.846], [0.968, 7.322, 19.801], [7.77, 7.382, 21.902], [0.774, 6.129, 23.486], [0.769, 7.381, 21.901], [9.522, 7.423, 23.859], [5.971, 8.635, 20.227], [2.474, 9.95, 18.188], [6.024, 10.232, 23.909], [2.433, 4.633, 18.373], [5.998, 6.843, 15.317], [0.93, 8.574, 18.259], [9.58, 0.696, 20.101], [2.519, 7.422, 23.861], [2.57, 0.083, 16.266], [2.521, 8.793, 22.387], [7.774, 6.128, 23.485], [4.267, 7.381, 21.902], [9.299, 9.344, 16.536], [0.772, 0.879, 23.484], [0.772, 9.906, 22.095], [0.816, 1.911, 19.762], [5.949, 6.092, 20.094], [2.607, 0.775, 19.745], [8.066, 5.618, 18.797], [0.768, 2.13, 21.899], [6.32, 4.246, 16.68], [0.915, 3.264, 18.21], [9.578, 4.296, 18.403], [7.576, 7.294, 19.724], [9.522, 10.232, 23.909], [4.265, 2.13, 21.9], [6.123, 4.568, 18.7], [0.774, 4.658, 22.096], [2.523, 10.231, 23.91], [2.441, 3.295, 20.26], [6.019, 2.173, 23.855], [2.641, 6.05, 19.785], [4.284, 7.241, 19.656], [2.525, 4.98, 23.911], [4.272, 0.879, 23.484], [9.519, 2.173, 23.855], [4.272, 4.657, 22.096], [6.02, 7.423, 23.857], [9.522, 3.544, 22.383], [2.334, 3.635, 13.701], [7.773, 0.88, 23.482], [4.271, 9.906, 22.096], [4.979, 9.423, 14.298], [4.466, 0.862, 17.858], [6.021, 8.794, 22.385], [4.25, 2.016, 19.773], [7.768, 2.133, 21.899], [5.901, 0.763, 20.021], [9.647, 9.813, 18.52], [9.523, 4.982, 23.909], [9.48, 8.288, 20.049], [7.773, 4.659, 22.093], [4.196, 8.733, 18.226], [6.087, 3.254, 20.278], [9.565, 3.26, 20.211], [5.639, 1.379, 15.332], [5.183, 7.669, 13.854], [3.5, 3.128, 16.156], [7.985, 7.657, 15.355], [1.635, 10.08, 14.454], [7.122, 7.911, 13.294], [4.577, 5.941, 17.999], [8.615, 1.457, 16.217], [1.053, 6.08, 14.17], [8.672, 5.917, 14.526], [7.473, 4.982, 12.364], [2.319, 5.868, 16.532], [10.548, 0.332, 14.795], [4.561, 5.25, 15.936], [9.246, 4.152, 16.475], [7.82, 3.15, 16.178], [3.596, 6.697, 14.477], [3.889, 1.461, 16.013], [7.76, 3.031, 18.318], [1.015, 4.693, 13.075], [6.227, 0.226, 14.096]]}, "notes_on_the_results": {"known_limit": "Where our DFT code holds a lanthanide's 4f shell in the core, it uses pslibrary's PAW files with an added f projector. That projector was set by agreement with VASP, so a repeat in VASP isn't wholly independent. "}, "run_times": ["melt and quench of 2 cells with the learned potential PET-MAD, 64 runs (167 atoms): 1,998 to 6,622 s each on 4 vCPUs (AMD EPYC, Intel Xeon).", "r²SCAN relaxation in our DFT code, 128 runs (167 atoms): 124 to 1,223 s each on 16 vCPUs (AMD EPYC, Intel Xeon).", "HSE06 single point in our DFT code, 4 runs (167 atoms): 518 to 1,206 s each on 16 vCPUs (AMD EPYC, Intel Xeon)."]}